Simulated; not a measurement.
{"material": "amorphous Zn₃₂Al₃₁In₂₈Sn₉ oxide", "nominal_atomic_percent": {"Al": 13.0, "In": 11.74, "O": 58.07, "Sn": 3.77, "Zn": 13.42}, "how_its_cells_were_made": "The learned potential PET-MAD-S 1.6 cooled 6 melts of about 99 atoms (starting temperature 3100 to 3700 K) at 69 to 81 K/ps, with its pressure corrected to DFT's, to 45% of their starting temperature, and then to 300 K in a few ps. VASP, in r²SCAN+rVV10 without spin, then relaxed each glass's atoms and volume at 0 K. Springs kept the hot anions from pairing. So fast a quench leaves more disorder than a real glass has, and the composition may really crystallise or unmix.", "cell": "Number 5 of 6. One cell's values scatter about the glass's.", "atoms_in_the_cell": {"Al": 12, "In": 12, "O": 57, "Sn": 4, "Zn": 13}, "structure": {"method": "A learned potential's quench, last relaxed in r²SCAN+rVV10 by our DFT code.", "cubic_cell_side_angstrom": 10.758, "positions_angstrom": {"Al": [[10.62, 3.91, 4.69], [4.19, 2.0, 5.21], [1.83, 2.14, 3.42], [0.85, 8.77, 6.94], [9.96, 1.43, 3.45], [9.36, 6.62, 2.98], [3.05, 8.0, 4.44], [2.01, 5.2, 2.64], [1.61, 7.54, 9.8], [3.58, 10.37, 3.3], [4.79, 9.76, 8.88], [6.38, 3.69, 10.35]], "In": [[4.36, 5.07, 8.85], [3.49, 1.18, 0.32], [8.13, 10.44, 9.1], [9.52, 8.08, 0.24], [7.6, 3.47, 4.32], [9.43, 3.19, 9.08], [3.77, 6.93, 0.78], [9.94, 1.5, 6.45], [5.34, 1.68, 7.87], [10.67, 0.89, 0.67], [6.14, 8.03, 4.11], [7.31, 1.61, 1.38]], "O": [[4.14, 0.59, 9.23], [2.78, 3.66, 9.26], [6.46, 4.48, 2.59], [5.34, 7.5, 2.0], [7.66, 6.81, 3.42], [8.89, 0.78, 4.73], [5.33, 2.62, 0.58], [7.94, 3.08, 10.73], [0.97, 5.15, 1.24], [7.43, 7.83, 0.41], [6.82, 9.67, 2.88], [0.46, 2.07, 4.8], [5.78, 6.37, 7.96], [10.73, 6.9, 9.81], [2.99, 2.45, 1.9], [9.14, 3.47, 5.75], [6.9, 0.03, 0.07], [1.64, 0.62, 10.38], [3.03, 6.46, 9.65], [3.48, 2.37, 6.78], [10.23, 7.63, 6.66], [5.92, 5.38, 10.69], [6.39, 1.97, 3.23], [9.49, 3.23, 3.16], [3.15, 1.1, 4.14], [5.07, 8.61, 10.2], [7.13, 9.16, 5.58], [5.6, 1.11, 5.8], [4.46, 9.37, 4.47], [9.9, 10.03, 10.22], [3.65, 5.11, 1.88], [3.41, 5.22, 6.97], [0.74, 1.06, 2.56], [0.43, 2.55, 7.93], [8.91, 5.76, 1.43], [4.49, 6.93, 4.97], [0.84, 4.67, 6.12], [4.33, 10.5, 1.68], [2.11, 6.72, 3.5], [5.88, 3.5, 8.67], [4.22, 3.5, 4.31], [8.62, 5.03, 8.51], [10.24, 5.69, 4.13], [1.57, 8.73, 8.54], [10.64, 2.96, 0.03], [6.27, 10.49, 8.13], [2.27, 9.27, 3.41], [0.17, 10.4, 7.06], [1.48, 3.87, 3.61], [8.62, 1.47, 8.17], [2.01, 7.94, 5.9], [10.06, 8.07, 2.26], [6.41, 4.41, 5.72], [4.22, 8.99, 7.45], [2.07, 8.13, 0.64], [8.25, 8.32, 8.55], [9.07, 0.81, 1.99]], "Sn": [[6.93, 6.14, 1.58], [6.01, 9.35, 1.12], [4.73, 3.44, 2.38], [2.02, 3.63, 7.33]], "Zn": [[1.6, 3.97, 10.68], [7.17, 4.9, 7.33], [9.64, 6.62, 8.25], [9.99, 4.13, 1.48], [5.42, 9.9, 6.23], [6.63, 7.43, 9.28], [4.0, 7.19, 6.98], [1.16, 8.24, 2.33], [7.16, 0.22, 4.27], [8.54, 8.55, 6.58], [0.95, 10.62, 8.84], [0.81, 6.45, 5.35], [4.64, 5.04, 5.38]]}}, "density": {"method": "The volume that VASP's r²SCAN+rVV10 gave after the learned potential's quench.", "known_error": "It was 4% from the measured density (root mean square) in 45 oxide glasses and dense films.", "g_per_cm3": 5.25}, "thermal_conductivity": {"method": "Calculated by the harmonic theory of Allen and Feldman, in r²SCAN+rVV10 without spin, by our plane-wave PAW DFT code. That relaxed the cell's atoms again at its volume, to 0.003 eV/Å, and found its force constants by perturbation theory, at 500 eV and Γ. They were interpolated to 4×4×4 wavevectors, with the long-ranged forces of the Born charges. A mode's diffusivity sums its couplings to the others by the heat flux, and we gave that sum's delta function a Gaussian's standard deviation of 1.2 meV, which is four spacings of the lower half of the modes. The modes have Bose–Einstein statistics, and the structure is frozen at every temperature. Anharmonicity, the long free paths of sound waves, any electrons' heat and a film's interfaces are left out.", "known_error": "It usually reads low, and it failed its check on films. For about 55 bulk oxide glasses at room temperature, it gave a median 0.8 of the measured value, and 0.65 to 1.1 for eight in ten. About a quarter of those were measured as diffusivities, which we multiplied by our own heat capacities. For 19 oxide and nitride films the median was 0.8 too, but that range was 0.5 to 1.6, and it predicted the changes between one laboratory's films no better than assuming none. In–Zn and In–Ga–Zn oxides read 0.45 to 0.75, and no oxide of Hf or Zr could be checked. Other temperatures are nearly unchecked, and the cold values can be much lower still, as Si₃N₄'s was at 100 K.", "at_300_k_w_per_m_k": 0.687, "along_x_y_and_z_at_300_k_w_per_m_k": [0.707, 0.652, 0.702], "by_temperature_w_per_m_k": {"100 K": 0.374, "150 K": 0.496, "200 K": 0.582, "250 K": 0.644, "300 K": 0.687, "400 K": 0.741, "500 K": 0.771, "600 K": 0.789}}, "dielectric_response": {"method": "Perturbation theory in r²SCAN+rVV10 by our DFT code, on a shifted 2×2×2 mesh, with the ions' part from the harmonic modes at Γ. One soft mode can dominate that part in a cell.", "known_error": "These weren't themselves checked against measurements. In 356 oxide cells both constants were a median 2% above those of a method in VASP, whose static constant erred by about 25% against measured oxides. That one was 1.6 to 1.8 times too high for five of nine films with much La or Zr, and only 0.4 to 0.6 of the four highest measured constants, those of Nb₂O₅, SrTa₂O₆, LaLuO₃ and a bismuth borate.", "electronic_dielectric_constant": 3.69, "static_dielectric_constant": 12.4, "mean_born_charges_e": {"Al": 2.7, "In": 3.15, "O": -1.98, "Sn": 3.87, "Zn": 2.08}}, "run_times": ["r²SCAN+rVV10 relaxation, perturbation theory with a field and Allen–Feldman sums in our DFT code (98 atoms): 520 s on 16 vCPUs (AMD EPYC)."]}